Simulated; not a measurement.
{"formula": "LaAs2P3", "space_group": "P2_1/m", "property": "Seebeck coefficient against doping and temperature", "of": {"carriers": "holes"}, "method": {"name": "Boltzmann equation at a constant relaxation time, on HSE06's bands with spin–orbit coupling, as our own script fitted them to its levels and r²SCAN's", "program": "The DFT code and BoltzTraP2 26.3.1", "known_error": "In our tests on five undoped semimetals at 300 K, it had the wrong sign in two, and missed the measured coefficients by 8 to 79 μV/K, while it gave another, Fe₂VAl, a false gap of about 1 eV. In later tests with the DFT code on ScAs and WSi₂, whose bands overlap by over 1 eV, it had the right signs, and missed their small coefficients by up to 7 μV/K. In our tests on 16 doped crystals with gaps under 1 eV in r²SCAN, it missed 66 measured coefficients by 20 μV/K in the median, and nine in ten by under 70. Our checks add no k-points between the lines that a note describes, so a value can occasionally be off by several times what they show, above all where many bands cross near an edge, as in a supercell."}, "notes": ["Each mass is that of one parabolic band with as many holes and the same conductivity or Seebeck coefficient. Those are of the holes alone, and count the undoped crystal's own among them.", "While one sign of carrier conducts, the coefficient depends on how the relaxation time changes with energy, and not on its length. The second set of values has scattering in proportion to the density of states, which in doped crystals missed measurements by more, nearly always falling short, and sometimes had the wrong sign.", "The highest power factor is sought among the dopings of 10¹⁷ to 10²¹ per cm³ that give the coefficient the carriers' own sign, and leave the Fermi level within 0.5 eV of the gap.", "Doping only moves the Fermi level in the static crystal's bands, which is crude at 10²¹ per cm³. Phonon drag and polarons are left out, and whether the crystal can be so doped or so heated isn't calculated."], "caution": "Some of these results are doubtful; see the notes after them.", "values": {"net_doping_per_cm3": [1e+18, 1e+19, 1e+20, 1e+21], "seebeck_coefficient_microvolt_per_K": {"300 K": [56, 222, 125, 22], "600 K": [6, 61, 175, 46], "900 K": [-2, 17, 138, 68]}, "seebeck_coefficient_with_scattering_by_density_of_states_microvolt_per_K": {"300 K": [67, 143, 54, 15], "600 K": [-40, -4, 103, 32], "900 K": [-38, -26, 68, 47]}, "seebeck_coefficient_by_axis_microvolt_per_K": {"best conducting": {"300 K": [237, 251, 129, 21], "600 K": [177, 207, 190, 44], "900 K": [144, 157, 194, 66]}, "second": {"300 K": [-115, 203, 122, 23], "600 K": [-130, -72, 162, 47], "900 K": [-116, -99, 79, 69]}, "third": {"300 K": [-67, 75, 80, 32], "600 K": [-102, -94, 44, 63], "900 K": [-114, -110, -76, 92]}}, "conductivity_over_relaxation_time_1e18_per_ohm_m_s": {"300 K": [0.31, 0.69, 5.6, 42], "600 K": [2.1, 2.1, 5.5, 41], "900 K": [5.0, 5.0, 6.8, 40]}, "conductivity_over_relaxation_time_by_axis_1e18_per_ohm_m_s": {"best conducting": {"300 K": [0.44, 1.3, 11, 87], "600 K": [2.7, 3.1, 11, 85], "900 K": [6.5, 6.9, 12, 83]}, "second": {"300 K": [0.36, 0.6, 4.7, 35], "600 K": [2.6, 2.4, 4.7, 35], "900 K": [6.4, 6.2, 6.3, 34]}, "third": {"300 K": [0.14, 0.17, 0.82, 4.2], "600 K": [0.9, 0.83, 0.81, 4.3], "900 K": [2.0, 2.0, 1.5, 4.5]}}, "undoped_seebeck_coefficient_microvolt_per_K": {"300 K": -3, "600 K": 0, "900 K": -4}, "undoped_seebeck_coefficient_with_scattering_by_density_of_states_microvolt_per_K": {"300 K": 25, "600 K": -44, "900 K": -39}, "undoped_seebeck_coefficient_by_axis_microvolt_per_K": {"best conducting": {"300 K": null, "600 K": -135, "900 K": 142}, "second": {"300 K": null, "600 K": 173, "900 K": -118}, "third": {"300 K": -83, "600 K": -103, "900 K": -114}}, "undoped_conductivity_over_relaxation_time_1e18_per_ohm_m_s": {"300 K": 0.31, "600 K": 2.1, "900 K": 5.0}, "undoped_conductivity_over_relaxation_time_by_axis_1e18_per_ohm_m_s": {"best conducting": {"300 K": 0.39, "600 K": 2.7, "900 K": 6.5}, "second": {"300 K": 0.38, "600 K": 2.6, "900 K": 6.4}, "third": {"300 K": 0.14, "600 K": 0.91, "900 K": 2.0}}, "undoped_carriers_of_each_sign_per_cm3": {"300 K": 2.4e+18, "600 K": 1.8e+19, "900 K": 4.7e+19}, "fermi_level_below_the_valence_band_top_eV": {"300 K": [-0.03, 0.0, 0.1, 0.36], "600 K": [-0.04, -0.03, 0.07, 0.36], "900 K": [-0.05, -0.04, 0.03, 0.35]}, "conductivity_mass_in_electron_masses": {"300 K": [0.44, 0.45, 0.5, 0.67], "600 K": [0.51, 0.52, 0.54, 0.68], "900 K": [0.56, 0.56, 0.58, 0.7]}, "seebeck_mass_in_electron_masses": {"300 K": [0.7, 0.74, 1.0, 0.74], "600 K": [0.94, 0.94, 0.99, 0.77], "900 K": [0.94, 0.94, 0.94, 0.78]}, "highest_power_factor_over_relaxation_time_1e10_W_per_m_K2_s": {"300 K": 8.9, "600 K": 20, "900 K": 28}, "doping_at_that_power_factor_per_cm3": {"300 K": 1e+20, "600 K": 2e+20, "900 K": 4e+20}, "seebeck_coefficient_at_that_power_factor_microvolt_per_K": {"300 K": 108, "600 K": 134, "900 K": 127}, "gap_of_these_bands_eV": 0.09}, "structure": {"cell": {"a": 4.967, "b": 9.854, "c": 5.771, "beta": 107.26}, "sites": [["La", "2e", 0.0807, 0.25, 0.3861], ["As", "4f", 0.2785, 0.5517, 0.3778], ["P", "2e", 0.2837, 0.25, 0.9325], ["P", "4f", 0.3841, 0.593, 0.0219]], "relaxed_in": "r²SCAN", "starting_structure": "a calculated one, made by putting other elements into a structure from the Materials Project or the Crystallography Open Database and relaxing it with the learned potential PET-OMat"}, "ground_state": {"method": "r²SCAN", "program": "dft", "energy_above_hull_meV_per_atom": 11, "magnetic_order": "none"}, "notes_on_the_results": {"notes": ["The bands are r²SCAN's, corrected by a fit to HSE06's own levels at 43 k-points. Near the edges the fit misses a point that is left out of it by about 5 meV, on average.", "The bands have a gap of 0.09 eV, against an overlap of 0.08 eV in r²SCAN with spin–orbit coupling. A narrow gap or an overlap can change much with the method, and these results with it. HSE06 was made self-consistent on a thin k-mesh, which can widen a narrow gap by about 0.05 eV. HSE06 places f bands only roughly, so these results would be unreliable if the narrow f bands of La lay near a band edge, which this calculation doesn't tell.", "Within 0.3 eV of their top, the valence bands have maxima at the zone-boundary point k = (0.5, 0, −0.5) (one valley) and at the zone-boundary point k = (0.5, 0, 0) (one valley, 0.07 eV lower). Here k is in the reciprocal axes of the conventional cell. Valleys with a barrier of under 15 meV between them count as one. Where two bands cross, the interpolation can make the crossing look like a valley.", "The sums count the calculated bands' states within 1.2 eV of the band edges, with BoltzTraP2's limit on the Fermi function's argument (fd._FD_XMAX) set to 60. For the second set, our script finds the mean squared velocity at each energy in bins of 0.005 meV, on up to eight randomly shifted k-meshes.", "BoltzTraP2 interpolated the bands from 2,379 k-points that symmetry leaves distinct, and misses further points near the edges by about 1 meV. The crystal's lattice planes lie up to 9.9 Å apart, so each k-point near a band edge was put on a line of 16 across the zone, at right angles to those planes. As a check, the sums were repeated with lines of half as many, and with a Fourier series that is smoother from one line to the next, and on a coarser mesh of the interpolated bands, each time with other random shifts. That changes the given tables of Seebeck coefficients and conductivities by 2% or less, with a coefficient's size taken as at least 86 μV/K and at most 500. Any that it changes by over 5%, or doesn't give, is null, as is an axis's coefficient wherever its conductivity is. So is any mass or power factor that rests on one, or itself changes by over 10%, or whose best doping isn't settled.", "If the real crystal has a gap, even HSE06 may leave it too narrow or closed, since the structure was relaxed without one, which can move the bonds that set it.", "The undoped crystal's own electrons and holes change the coefficient by 10 μV/K or more up to 10¹⁹ per cm³ at 300 K, up to 10²⁰ at 600 K and up to 10²⁰ at 900 K, and the second set's often at heavier doping and lower temperature too. Those values, of which some even have their sign reversed, hang on the gap, and on giving electrons and holes the same relaxation time.", "The undoped values hang on the gap, and the coefficient above all on the assumption that electrons and holes have the same relaxation time. At 300 K the two sets disagree even in its sign, so the bands alone don't settle it.", "The values without an axis are for grains of all orientations side by side. In so low a symmetry the axes are the conductivity's principal ones, which are found anew at each doping and temperature. It can conduct under 5% as well along the third as it does at best, so the coefficient there is of little use, and a few carriers of the other sign can set it.", "The remaining notes are on the crystal's structure and ground state.", "The ground state's bands, in r²SCAN, touch or overlap only slightly, and that functional can close a real gap."]}, "run_times": {"this_property": ["r²SCAN+SOC single point with band energies, 9 runs (12 atoms, 210 k-points): from 26 s (bands at 8 k-points) to 3.5 min (bands at 113 k-points) on 16 vCPUs, summing to 9.9 min.", "Gaussian-process model of a hybrid's correction to the bands, 3 runs: 1 s each on 4 vCPUs (Intel Xeon), summing to 3 s.", "HSE06+SOC single point with band energies, 2 runs (12 atoms, 12 k-points, light settings): 1.8 min (bands at 16 k-points) and 1.8 min (bands at 20 k-points) on 16 vCPUs (AMD EPYC).", "r²SCAN+SOC single point with band energies, 16 runs (12 atoms, 210 k-points): from 57 s to 3.0 min (both of those: bands at 118 k-points) on 16 vCPUs (Intel Xeon), summing to 34 min.", "BoltzTraP2, band interpolation and Boltzmann transport, 4 runs (12 atoms, 6 bands): from 12 s (1,242 irreducible k-points) to 36 s (2,379 irreducible k-points) on 4 vCPUs (AMD EPYC), summing to 1.9 min.", "BoltzTraP2, band interpolation and search for valleys (12 atoms, 6 bands, 500 irreducible k-points): 4 s on 4 vCPUs (AMD EPYC).", "Together these used 13 vCPU-hours."]}}